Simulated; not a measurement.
{"formula": "U(BH4)4", "space_group": "Cmcm", "property": "lattice thermal conductivity", "of": {"temperature_K": 300}, "method": {"name": "harmonic phonons by finite displacements in r²SCAN+rVV10", "program": "Our DFT code for the forces and phonopy 4.13 for the interpolation, with our own scripts for the force constants and sums", "known_error": "In our tests of r²SCAN, 11 of 136 crystals with a measured structure had an imaginary mode, and in 7 crystals whose lowest mode was at 20i to 73i cm⁻¹, VASP's lay within 9 cm⁻¹ of it."}, "notes": ["The vibrations are calculated without spin–orbit coupling, which can shift them with such heavy atoms.", "The remaining notes are on the crystal's structure and ground state.", "A real form can lie above another if it is made at high pressure or temperature. DFT can also misrank two forms, as r²SCAN puts rutile above anatase, and hcp Co above bcc.", "A partly filled 5f shell has several states in r²SCAN, and a calculation can end in one that is up to 0.1 eV per atom above the lowest, with another gap and another ranking of the magnetic orders.", "The ground state's moments on uranium are the spins alone, without the orbital moments that spin–orbit coupling brings. The real moments on uranium, and their order, may be quite different, or they may vanish.", "r²SCAN puts the filled 5f levels of uranium too high and the empty ones too low, so the real gap may be much wider than r²SCAN's.", "r²SCAN+rVV10 can choose the wrong magnetic order, or give one to a crystal that really has none."], "caution": "Some of these results are doubtful; see the notes after them.", "values": {"conductivity_W_per_m_K": null}, "structure": {"cell": {"a": 7.883, "b": 7.794, "c": 11.596}, "sites": [["U", "4c", 0, 0.1954, 0.25], ["B", "8f", 0, 0.2648, 0.0392], ["B", "8g", 0.2135, 0.9046, 0.25], ["H", "8f", 0, 0.3014, 0.5606], ["H", "8f", 0, 0.3913, 0.104], ["H", "8g", 0.1375, 0.4531, 0.25], ["H", "8g", 0.2024, 0.7474, 0.25], ["H", "16h", 0.1266, 0.182, 0.0707], ["H", "16h", 0.1475, 0.0405, 0.662]], "relaxed_in": "r²SCAN+rVV10", "starting_structure": "a calculated one from the Materials Project"}, "ground_state": {"method": "r²SCAN+rVV10", "program": "our DFT code", "energy_above_hull_meV_per_atom": 7, "magnetic_order": "ferromagnetic", "kind_of_order_is_decided_in_this_method": false}, "notes_on_the_results": {"notes": ["No conductivity was calculated, since the Boltzmann equation needs every phonon to be real.", "There are imaginary modes at 6 of the 6 wavevectors that were calculated. The lowest calculated mode is 166i cm⁻¹ at Γ. It has 96% of its kinetic energy on H. H moves furthest. So the crystal would distort at 0 K, unless zero-point motion prevents it. Heat can make such a structure stable, which harmonic phonons can't show.", "The remaining notes are on the crystal's structure and ground state.", "The crystal lies 7 meV per atom above another structure of this formula, one from the Materials Project in space group P4_32_12.", "The magnetic order is undecided, since the lowest states are too close to rank with confidence."]}, "run_times": {"this_property": ["Our DFT code, r²SCAN+rVV10 single point, 161 runs (spin-polarised): from 51 s (42 atoms, 144 k-points) to 9.1 min (84 atoms, 72 k-points) on 16 vCPUs (AMD EPYC), summing to 16 h.", "Our DFT code, PBEsol+U single point, 2 runs (42 atoms, 32 k-points, spin-polarised): 24 to 25 s each on 4 vCPUs (AMD EPYC).", "Our DFT code, PBEsol+U search for the lowest filling of the orbitals (42 atoms, 8 k-points, spin-polarised, light settings): 38 s on 4 vCPUs (AMD EPYC).", "Our DFT code, PBEsol+U relaxation, 3 runs (42 atoms, spin-polarised): from 24 s (32 k-points, 2 steps) to 3.1 min (32 k-points, 29 steps) on 16 vCPUs (AMD EPYC), summing to 4.0 min.", "Our DFT code, PBEsol+U single point with band energies, 2 runs (42 atoms, 100 k-points, spin-polarised): 15 s (bands at 4 k-points) and 22 s (bands at 39 k-points) on 16 vCPUs (AMD EPYC).", "Our DFT code, PBEsol+U DFPT permittivity and Born charges with their ground state (42 atoms, 36 k-points, spin-polarised): 2.0 min on 16 vCPUs (AMD EPYC).", "phonopy, phonon spectrum and thermal properties from given force constants (42 atoms): 10 s on 4 vCPUs (AMD EPYC).", "phonopy, phonon density of states from given force constants (42 atoms): 4 s on 4 vCPUs (AMD EPYC).", "Together these used 263 vCPU-hours."]}}